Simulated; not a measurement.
{"title": "HF breaking the last Si–N back bond of (*N)SiF₃, with a second HF as the proton's relay, on amorphous Si₃N₄ with 4.3 F and 4.3 NH per nm² (after 2 HF), at site 1", "sort": "cleavage of the last back bond", "process": "chemical etching, by neutral molecules or atoms in a vacuum, with no ions, light or solvent", "equation": "(*N)SiF₃ + HF(g) + HF(g) → *NH + HF(g) + SiF₄(g)", "notation": "A star marks an atom that is bound to the rest of the solid, a dot a dangling bond, and (g) one molecule or atom in the gas.", "surface": "amorphous Si₃N₄ with 4.3 F and 4.3 NH per nm². The surface had already been through (*N)₃SiF + HF(g) → (*N)₂SiF₂ + *NH. Then came (*N)₂SiF₂ + HF(g) → (*N)SiF₃ + *NH. Each earlier step gave the lowest such product that a search found, whatever its barrier. The values are those of this slab's site 1 alone, and a glass's other sites can differ widely, even with the same formula.", "molecules": ["HF, hydrogen fluoride"], "series": [{"series": "A molecule breaks one of a surface atom's bonds (the etchant: HF; the surface: amorphous Si₃N₄ with 4.3 F and 4.3 NH per nm²; the site: 1; the bond: to *N (a back bond); the atom's end groups: F₃; the atom's bonds to the solid: 1; the earlier steps: 2 × HF)", "what_changes": "the proton's relay", "here": "HF"}, {"series": "A molecule breaks one of a surface atom's bonds (the etchant: HF; the proton's relay: HF; the atom's end groups: F₃; the atom's bonds to the solid: 1; the earlier steps: 2 × HF; the kind of bond: one to the solid)", "what_changes": "the surface and its site", "here": "amorphous Si₃N₄ with 4.3 F and 4.3 NH per nm²; site 1; (*N)SiF₃; bond to *N (a back bond)"}, {"series": "A molecule breaks one of a surface atom's bonds (the etchant: HF; the proton's relay: HF; the surface: amorphous Si₃N₄ with 4.3 F and 4.3 NH per nm²; the site: 1; the atom's end groups at first: F; the kind of bond: one to the solid; the earlier steps' gas: HF)", "what_changes": "the number of earlier steps on that atom", "here": "2, (*N)SiF₃, bond to *N (a back bond)"}], "method": {"slab": "The slab was cut from a glass that learned NEP potentials quenched from the melt, and that r²SCAN+rVV10 relaxed to zero stress. Its lower part is held, and the cut bonds there are capped with H. The learned PET-MAD-S 1.6 annealed both the glass and the slab's top, and r²SCAN+rVV10 then chose among several forms. For this record DFT relaxed all but the 39 held atoms of the slab's 99 (Si₃₁N₄₁H₂₀F₇), in a periodic cell of 10.73 by 10.87 Å at 87° (1.16 nm²) that is 27.5 Å high. The cell's sides and the held atoms' places were set beforehand, with our DFT code, another plane-wave PAW code.", "dft": "Plane-wave PAW DFT in VASP 6.6.1, with a cutoff of 500 eV, the Γ point alone, Gaussian smearing of 0.01 eV and a dipole correction. Each gas is one molecule in a box, at the same cutoff. The PAW datasets are VASP's F_GW_new, H_GW, N_GW_new and Si, whose projectors are applied in real space on slabs. Structures were converged on r²SCAN+rVV10's own forces, to 0.03 eV/Å unless a doubt says otherwise, by our optimiser, in which a learned potential only chooses the next point. Each energy is then a single point from a fresh start, with its total moment held at a whole number. Where a closed shell on a slab had orbitals that polarise easily, or a narrow gap, a start with opposed moments was tried too, and a triplet if that won, if the gap was narrow or, in r²SCAN+rVV10, if one atom had filled and empty levels close together. A molecule with a small gap was tried at other total moments. Other methods began from r²SCAN+rVV10's moments, and on a slab kept an open shell's total. The lowest state is given, and that search can miss a lower one. The values in HSE06-D3(BJ), rev-vdW-DF2 and RPBE are such single points on r²SCAN+rVV10's structures, and not those methods' own minima or saddles. RPBE has no dispersion term, so can put a state that dispersion binds, as it does a large adsorbed molecule, far too high. Short launches in RPBE start each run, seed its spins, and print the charges of r²SCAN+rVV10's orbitals, which they then hold still. Their energies and forces, of which VASP can warn, aren't used. HSE06's exact exchange is on VASP's coarser grid (PRECFOCK = Fast), which by an estimate puts about 1% of such cases off by 0.02 to 0.05 eV, or over 10% of a small value.", "search": "Paths were searched with the potential PET-MAD (PET-MAD-S 1.6, learned from r²SCAN without spin), with D3(BJ) added. From 1 choice of reacting atoms it relaxed 179 poses with the bonds half made, tried to climb from 36 of them to saddles, and drove the bonds from 42 other starts, and found 1 path. 3 of the lowest paths were then tried in DFT. The record gives one that runs downhill from the gas if there is one, and otherwise the lowest, preferring those without side reactions. Each saddle has a negative curvature in DFT, and was followed down on both sides. A lower path, or another reaction altogether, may exist. Any barrier between the gas and the path's start wasn't searched for in DFT. Beside those counts, a second search from 40 new starts, with another learned potential, offered DFT two further paths. The path that is given came from it. The lowest product was also sought by a second search, from new starts. Adsorbed forms were then sought again, by 236 relaxations on PET-MAD, this time also keeping those in which a proton passes to a base. DFT relaxed 1 of the new forms, which gave the adsorbed complex.", "zero_point_terms": "They are harmonic, from the vibrations of 11 atoms at and around the reacting bonds, with all the others held. DFT's are from central differences of 0.03 Å, which soften the turning of an X–H, so that a free H₂'s or HF's reads up to about 200i cm⁻¹. "}, "known_errors": ["Where 17 saddles from the same search were set against experiments, mostly for small molecules on silicon and metals, r²SCAN+rVV10's energy from the gas was off by 0.38 eV on average (70% of their mean size), and too low in 16. Against seven measured activation energies of eliminations from silanes, halodisilanes and germanes in the gas, r²SCAN+rVV10 with zero-point terms was off by 0.18 eV on average (8%), and missed our mark on the changes between like reactions (0.28 eV off, or about 100% of their mean size). On those molecules ωB97M-V (7%) and CCSD(T) (5%) met our marks. The highest step of one atom's removal didn't predict the measured activation energies of eight whole etches of Si and SiO₂, and missed our mark. Three of those, all by halogens or their atoms, had a stage for which no path to a stable product was found, and the other five were off by 0.8 eV on average (about 80%). These checks, and any counts of repeated searches, are from calculations in our DFT code, another code. The quickest 26 of 28 steps that were searched afresh in both codes had the same sort of outcome, though in one a search found only a part of the path. Their r²SCAN+rVV10 barriers and other energies differed by a mean 0.018 eV (under 2%), and by at most 0.05 eV but for two reaction energies (0.13 and 0.28 eV), whose searches probably found different products. The other 2 weren't compared.", "In a random 44 steps with a whole barrier, a harder search from another seed moved that by a mean 0.04 eV (3%), and lowered no highest saddle by over 0.05 eV, but in two it found only a barrier 0.3 or 0.5 eV (5 or 48%) higher. Of eight with a partial or stray path, it lowered one by 1.05 eV (75% of those barriers' mean). Of 11 with no barrier, it gave a saddle in one. ", "Energies are electronic ones, extrapolated to no smearing, with no zero-point, thermal or entropy terms and no spin–orbit coupling. They hold for this slab and coverage, and the slab's size wasn't varied for this case.", "A lower adsorbed form may still lie nearby. ", "A surface that earlier steps prepared may not be in its lowest form. "], "doubts": ["This is one patch of 1.2 nm² of one glass, whose sites differ from each other and from other patches'. Its top has tetrahedra that share an edge, which may be unusually reactive.", "Some of these results are doubtful; see the notes after them."], "reacting_bonds": {"mechanism_searched": "The reacting Si atom gains F, and the N atom from which it parts gains H. The proton goes by way of a second HF, which takes it and gives up one of its own.", "site_and_mechanism": "by a relay", "bonds_to_form": ["Si71–F100", "F102–H101", "N70–H103"], "bonds_to_break": ["F100–H101", "F102–H103", "Si71–N70"]}, "outcome": "Two saddles were found on the path.", "values": [{"quantity": "barrier", "definition": "The energy of saddle 1 less that of the adsorbed complex. It's the path's largest rise from a minimum to a later saddle. The path itself starts 0.90 eV above the latter, and no barrier between those two was calculated.", "eV": {"r²SCAN+rVV10": 1.44, "HSE06-D3(BJ)": 1.48, "rev-vdW-DF2": 1.43, "RPBE": 1.43}, "agreement": "The slab's 3 methods with dispersion span 0.05 eV, or 3% of r²SCAN+rVV10's value.", "zero_point_term_to_add_eV": {"r²SCAN+rVV10": -0.08}}, {"quantity": "saddle's energy from the gas", "definition": "The energy of saddle 1 less that of the reactants apart. It's negative where the saddle lies below the gas's level.", "eV": {"r²SCAN+rVV10": -0.09, "HSE06-D3(BJ)": 0.2, "rev-vdW-DF2": 0.03, "RPBE": 0.85}, "agreement": "The slab's 3 methods with dispersion disagree on the sign, and span 0.29 eV. RPBE, without dispersion, has the opposite sign to r²SCAN+rVV10.", "zero_point_term_to_add_eV": {"r²SCAN+rVV10": 0.09}}, {"quantity": "reverse barrier", "definition": "The energy of saddle 1 less that of the path's end. It's the largest such rise on the way back from the path's end.", "eV": {"r²SCAN+rVV10": 1.11, "HSE06-D3(BJ)": 1.16, "rev-vdW-DF2": 1.05, "RPBE": 1.56}, "agreement": "The slab's 3 methods with dispersion span 0.11 eV, or 10% of r²SCAN+rVV10's value.", "zero_point_term_to_add_eV": {"r²SCAN+rVV10": -0.08}}, {"quantity": "adsorption energy", "definition": "The energy of the adsorbed complex less that of the reactants apart. It's negative where the gas binds, and includes a proton's move to a base. Only places near the reacting sites were searched.", "eV": {"r²SCAN+rVV10": -1.53, "HSE06-D3(BJ)": -1.28, "rev-vdW-DF2": -1.4, "RPBE": -0.58}, "agreement": "The slab's 3 methods with dispersion agree on the sign, and span 0.25 eV, or 16% of r²SCAN+rVV10's value. RPBE, without dispersion, has the same sign as r²SCAN+rVV10.", "zero_point_term_to_add_eV": {"r²SCAN+rVV10": 0.17}}, {"quantity": "reaction energy", "definition": "The energy of the products apart less that of the reactants apart. It's negative where the step releases energy. The surface after was relaxed from this path's end, and may not be in its lowest form.", "eV": {"r²SCAN+rVV10": -0.42, "HSE06-D3(BJ)": -0.27, "rev-vdW-DF2": -0.39, "RPBE": -0.75}, "agreement": "The slab's 3 methods with dispersion agree on the sign, and span 0.15 eV, or 36% of r²SCAN+rVV10's value. RPBE, without dispersion, has the same sign as r²SCAN+rVV10.", "zero_point_term_to_add_eV": {"r²SCAN+rVV10": 0.08}}, {"quantity": "reaction energy before anything leaves", "definition": "The energy of the path's end less that of the reactants apart.", "eV": {"r²SCAN+rVV10": -1.2, "HSE06-D3(BJ)": -0.96, "rev-vdW-DF2": -1.02, "RPBE": -0.71}, "agreement": "The slab's 3 methods with dispersion agree on the sign, and span 0.24 eV, or 20% of r²SCAN+rVV10's value. RPBE, without dispersion, has the same sign as r²SCAN+rVV10.", "zero_point_term_to_add_eV": {"r²SCAN+rVV10": 0.17}}, {"quantity": "desorption energy of what leaves", "definition": "The energy of the products apart less that of the path's end. It includes the surface's relaxation afterwards, and no barrier to it was searched for.", "eV": {"r²SCAN+rVV10": 0.79, "HSE06-D3(BJ)": 0.68, "rev-vdW-DF2": 0.63, "RPBE": -0.04}, "agreement": "The slab's 3 methods with dispersion agree on the sign, and span 0.16 eV, or 20% of r²SCAN+rVV10's value. RPBE, without dispersion, has the opposite sign to r²SCAN+rVV10.", "zero_point_term_to_add_eV": {"r²SCAN+rVV10": -0.09}}], "rate_constants": {"about": "log₁₀ of rates in s⁻¹ over one saddle at one site, by harmonic transition-state theory. Each takes its method's energies, and r²SCAN+rVV10's quantum vibrations of the atoms that the zero-point terms cover, with those under 50 cm⁻¹ raised to that. The spread is that of the methods with dispersion. It isn't the whole error, since tunnelling, other paths, anharmonic motion and the other atoms' entropy are left out. None is given where a barrier is too low for the theory, or from a molecule that the method binds by under 3kT. They haven't been checked against measurements, and aren't rates of growth or etching.", "tables": [{"of": "From the adsorbed complex over saddle 1. ", "rates": [{"celsius": 25, "log10_per_second": {"r²SCAN+rVV10": -10.9, "HSE06-D3(BJ)": -11.6, "rev-vdW-DF2": -10.7, "RPBE": -10.7}, "spread_in_decades": 0.9}, {"celsius": 250, "log10_per_second": {"r²SCAN+rVV10": -1.0, "HSE06-D3(BJ)": -1.4, "rev-vdW-DF2": -0.9, "RPBE": -0.9}, "spread_in_decades": 0.5}, {"celsius": 600, "log10_per_second": {"r²SCAN+rVV10": 4.3, "HSE06-D3(BJ)": 4.1, "rev-vdW-DF2": 4.4, "RPBE": 4.4}, "spread_in_decades": 0.3}]}, {"of": "Backwards from the path's end over saddle 1. The molecule can desorb instead, so this doesn't rank gases by how readily they react.", "rates": [{"celsius": 25, "log10_per_second": {"r²SCAN+rVV10": -6.5, "HSE06-D3(BJ)": -7.2, "rev-vdW-DF2": -5.4, "RPBE": null}, "spread_in_decades": 1.8}, {"celsius": 250, "log10_per_second": {"r²SCAN+rVV10": 0.7, "HSE06-D3(BJ)": 0.3, "rev-vdW-DF2": 1.3, "RPBE": null}, "spread_in_decades": 1.0}, {"celsius": 600, "log10_per_second": {"r²SCAN+rVV10": 4.5, "HSE06-D3(BJ)": 4.2, "rev-vdW-DF2": 4.8, "RPBE": null}, "spread_in_decades": 0.6}]}]}, "notes": ["In the adsorbed complex a proton is already shared or has passed to a base, and no other bond has changed. That is the lowest state found before the highest saddle.", "The search met a form of the surface 0.04 eV below the one that it began from, and energies count from the lower. A state that doesn't share that form may be too high by about as much.", "Where two minima follow each other on the path, the saddle between them wasn't located. They can differ in conformation or in bonding.", "A separate search over sites and conformers found no product of this equation alone that lies more than 0.05 eV below this path's."], "states": {"about": "All of these are r²SCAN+rVV10's, unless a key names another method. An atom's number is its place in the cell, and a bonded neighbour is any atom within about 1.3 times the sum of the covalent radii, which at a saddle can be a mere contact. Energies count from the surface before the step, with any arriving gas far away. An imaginary wavenumber is from DFT's curvature along a direction that the optimiser's model gave, so its size is roughly a lower limit. Stiff vibrations are the harmonic ones above 1300 cm⁻¹, of the atoms around the reacting bonds alone. A slab's gap and edges are those of the whole thin slab at its k-points, surface states and underside included, so they aren't the material's own. Where a molecule has no bound empty level, its LUMO is a state of its box. The dipole is the whole cell's, and is positive where its positive end is on top. Bader's charges are from VASP's smooth valence density, in basins that critic2 found, and in tests lay up to 0.23 e from those of our DFT code (about 6% of Si's, and 10% of H's). Bader's charges are left out where their basins were doubtful, and on a slab with covalent bonds between like atoms, where their signs can mislead. Hirshfeld's are on another scale, and are usually several times smaller. ", "in_order": [{"state": "the surface before the step", "is": "a minimum", "lengths_Å": {"Si71–N70": 1.68}, "bonded_neighbours_Å": {"N70": "Si71 1.68, Si69 1.72, Si60 1.76", "Si71": "F95 1.57, F96 1.57, F98 1.58, N70 1.68"}, "bader_charges_e": {"N70": -2.32, "Si71": 3.25}, "hirshfeld_charges_e": {"N70": -0.35, "Si71": 0.6}, "gap_eV": {"r²SCAN+rVV10": 4.23, "HSE06-D3(BJ)": 5.09}, "band_edges_from_the_vacuum_eV": {"r²SCAN+rVV10": {"highest_filled": -6.39, "lowest_empty": -2.17}, "HSE06-D3(BJ)": {"highest_filled": -7.08, "lowest_empty": -2.0}}, "dipole_e_Å": -0.7}, {"state": "the first arriving gas", "is": "a molecule of HF", "lengths_Å": {"F100–H101": 0.92}, "stiff_vibrations_per_cm": [4055], "bonded_neighbours_Å": {"F100": "H101 0.92", "H101": "F100 0.92"}, "bader_charges_e": {"F100": -0.77, "H101": 0.77}, "hirshfeld_charges_e": {"F100": -0.22, "H101": 0.22}, "homo_lumo_gap_eV": {"r²SCAN+rVV10": 9.72, "HSE06-D3(BJ)": 10.73}}, {"state": "the second arriving gas", "is": "a molecule of HF", "lengths_Å": {"F102–H103": 0.92}, "stiff_vibrations_per_cm": [4055], "bonded_neighbours_Å": {"F102": "H103 0.92", "H103": "F102 0.92"}, "bader_charges_e": {"F102": -0.77, "H103": 0.77}, "hirshfeld_charges_e": {"F102": -0.22, "H103": 0.22}, "homo_lumo_gap_eV": {"r²SCAN+rVV10": 9.72, "HSE06-D3(BJ)": 10.73}}, {"state": "the adsorbed complex", "is": "a minimum off the path, the lowest that was found before the step's heavy atoms react, which may lie at another site", "energy_eV": -1.53, "lengths_Å": {"F102–H101": 1.31, "F100–H101": 1.02, "F102–H103": 1.6, "H103–N72": 1.06, "F102–H97": 1.72}, "stiff_vibrations_per_cm": [2259, 2740], "bonded_neighbours_Å": {"N72": "H90 1.02, H103 1.06, Si59 1.85, Si69 1.85", "H97": "N58 1.03", "F100": "H101 1.02", "H101": "F100 1.02", "F102": "none", "H103": "N72 1.06"}, "bader_charges_e": {"N72": -1.83, "H97": 0.54, "F100": -0.81, "H101": 0.76, "F102": -0.8, "H103": 0.59, "sum over the atoms from the gas": -0.26}, "hirshfeld_charges_e": {"N72": -0.19, "H97": 0.07, "F100": -0.21, "H101": 0.1, "F102": -0.25, "H103": 0.1}, "gap_eV": {"r²SCAN+rVV10": 4.31, "HSE06-D3(BJ)": 5.06}, "dipole_e_Å": -0.99, "other_bonds_since_the_reactants": "N72–H103 formed"}, {"state": "the path's start", "is": "a minimum", "energy_eV": -0.63, "lengths_Å": {"Si71–F100": 3.69, "F102–H101": 1.7, "N70–H103": 1.85, "F100–H101": 0.94, "F102–H103": 0.96, "Si71–N70": 1.69}}, {"state": "saddle 1", "is": "a saddle", "energy_eV": -0.09, "lengths_Å": {"Si71–F100": 2.19, "F102–H101": 1.29, "N70–H103": 1.21, "F100–H101": 1.04, "F102–H103": 1.26, "Si71–N70": 1.77}, "angles_deg": {"H101–F100–Si71": 100, "N70–Si71–F100": 82, "F100–H101–F102": 155, "H103–F102–H101": 82, "F102–H103–N70": 171, "Si71–N70–H103": 98}, "imaginary_wavenumber_per_cm": 504, "stiff_vibrations_per_cm": [1435, 1643, 2244], "bonded_neighbours_Å": {"N70": "H103 1.21, Si71 1.77, Si69 1.78, Si60 1.87", "Si71": "F95 1.57, F98 1.58, F96 1.60, F100 2.19, N70 1.77", "F100": "H101 1.04, Si71 2.19", "H101": "F100 1.04", "F102": "H103 1.26", "H103": "N70 1.21, F102 1.26"}, "bader_charges_e": {"N70": -2.18, "Si71": 3.25, "F100": -0.81, "H101": 0.76, "F102": -0.75, "H103": 0.59}, "hirshfeld_charges_e": {"N70": -0.27, "Si71": 0.6, "F100": -0.17, "H101": 0.12, "F102": -0.2, "H103": 0.08}, "gap_eV": {"r²SCAN+rVV10": 4.25, "HSE06-D3(BJ)": 5.07}, "dipole_e_Å": -0.91}, {"state": "intermediate 1", "is": "a minimum", "energy_eV": -0.68, "lengths_Å": {"Si71–F100": 1.7, "F102–H101": 0.95, "N70–H103": 1.03, "F100–H101": 1.58, "F102–H103": 1.88, "Si71–N70": 1.87}}, {"state": "intermediate 2", "is": "a minimum", "energy_eV": -0.69, "lengths_Å": {"Si71–F100": 1.68, "F102–H101": 0.95, "N70–H103": 1.03, "F100–H101": 1.59, "F102–H103": 2.34, "Si71–N70": 1.97}}, {"state": "saddle 2", "is": "a saddle", "energy_eV": -0.68, "lengths_Å": {"Si71–F100": 1.66, "F102–H101": 0.94, "N70–H103": 1.03, "F100–H101": 1.65, "F102–H103": 2.37, "Si71–N70": 2.03}, "angles_deg": {"H101–F100–Si71": 118, "N70–Si71–F100": 83, "F100–H101–F102": 156, "H103–F102–H101": 77, "F102–H103–N70": 124, "Si71–N70–H103": 95}, "stiff_vibrations_per_cm": [3359, 3599], "bonded_neighbours_Å": {"N70": "H103 1.03, Si69 1.78, Si60 1.86, Si71 2.03", "Si71": "F95 1.58, F98 1.61, F96 1.61, F100 1.66, N70 2.03", "F100": "Si71 1.66", "H101": "F102 0.94", "F102": "H101 0.94", "H103": "N70 1.03"}, "bader_charges_e": {"N70": -1.98, "Si71": 3.27, "F100": -0.85, "H101": 0.79, "F102": -0.8, "H103": 0.47}, "hirshfeld_charges_e": {"N70": -0.25, "Si71": 0.57, "F100": -0.15, "H101": 0.16, "F102": -0.17, "H103": 0.11}, "gap_eV": {"r²SCAN+rVV10": 4.28, "HSE06-D3(BJ)": 5.09}, "dipole_e_Å": -0.94}, {"state": "the path's end", "is": "a minimum", "energy_eV": -1.2, "lengths_Å": {"Si71–F100": 1.56, "F102–H101": 0.93, "N70–H103": 1.01, "F100–H101": 2.53, "F102–H103": 2.5, "Si71–N70": 3.66}, "stiff_vibrations_per_cm": [3527, 3803], "bonded_neighbours_Å": {"N70": "H103 1.01, Si69 1.71, Si60 1.74", "Si71": "F98 1.56, F100 1.56, F96 1.56, F95 1.56", "F100": "Si71 1.56", "H101": "F102 0.93", "F102": "H101 0.93", "H103": "N70 1.01"}, "hirshfeld_charges_e": {"N70": -0.32, "Si71": 0.69, "F100": -0.16, "H101": 0.17, "F102": -0.18, "H103": 0.1}, "gap_eV": {"r²SCAN+rVV10": 4.18, "HSE06-D3(BJ)": 5.07}, "dipole_e_Å": -0.43}, {"state": "the surface after the step", "is": "a minimum", "lengths_Å": {"N70–H103": 1.01}, "stiff_vibrations_per_cm": [3570], "bonded_neighbours_Å": {"N70": "H103 1.01, Si69 1.71, Si60 1.74", "H103": "N70 1.01"}, "bader_charges_e": {"N70": -2.0, "H103": 0.47}, "hirshfeld_charges_e": {"N70": -0.32, "H103": 0.13}, "gap_eV": {"r²SCAN+rVV10": 4.2, "HSE06-D3(BJ)": 5.07}, "band_edges_from_the_vacuum_eV": {"r²SCAN+rVV10": {"highest_filled": -5.73, "lowest_empty": -1.53}, "HSE06-D3(BJ)": {"highest_filled": -6.41, "lowest_empty": -1.34}}, "dipole_e_Å": -0.28}, {"state": "the first leaving gas", "is": "a molecule of HF", "lengths_Å": {"F102–H101": 0.92}, "stiff_vibrations_per_cm": [4061], "bonded_neighbours_Å": {"H101": "F102 0.92", "F102": "H101 0.92"}, "bader_charges_e": {"H101": 0.77, "F102": -0.77}, "hirshfeld_charges_e": {"H101": 0.22, "F102": -0.22}, "homo_lumo_gap_eV": {"r²SCAN+rVV10": 9.72, "HSE06-D3(BJ)": 10.73}}, {"state": "the second leaving gas", "is": "a molecule of SiF₄", "lengths_Å": {"Si71–F100": 1.56}, "bonded_neighbours_Å": {"Si71": "F95 1.56, F98 1.56, F96 1.56, F100 1.56", "F100": "Si71 1.56"}, "bader_charges_e": {"Si71": 3.3, "F100": -0.82}, "hirshfeld_charges_e": {"Si71": 0.7, "F100": -0.17}, "homo_lumo_gap_eV": {"r²SCAN+rVV10": 10.51, "HSE06-D3(BJ)": 11.53}}]}, "structures": {"about": "Positions in Å of the reacting groups and the atoms that hold them, with the vacuum along +z. The minima and saddles are r²SCAN+rVV10's. The slab is periodic in its plane, so two bonded atoms may be printed a cell apart.", "the path's start": "Si60 4.50 10.63 12.25; Si69 2.20 9.26 12.90; N70 3.33 10.38 13.62; Si71 2.87 11.32 14.94; F95 2.89 10.48 16.27; F96 1.43 11.95 14.83; F98 3.87 12.53 15.14; F100 6.36 10.17 15.28; H101 5.86 9.42 15.53; F102 4.52 8.41 15.22; H103 4.07 9.06 14.68", "saddle 1": "Si60 4.53 10.61 12.22; Si69 2.19 9.25 12.92; N70 3.40 10.31 13.68; Si71 2.96 11.35 15.04; F95 2.66 10.56 16.36; F96 1.48 11.82 14.63; F98 3.64 12.77 15.15; F100 5.01 10.88 15.66; H101 4.99 9.85 15.59; F102 4.64 8.71 15.08; H103 3.99 9.46 14.30", "saddle 2": "Si60 4.51 10.63 12.22; Si69 2.19 9.25 12.95; N70 3.36 10.39 13.66; Si71 2.73 11.64 15.12; F95 2.90 10.51 16.22; F96 1.27 11.49 14.45; F98 2.29 12.96 15.93; F100 4.25 12.28 14.93; H101 5.54 11.29 15.19; F102 6.06 10.51 15.11; H103 3.95 9.82 14.28", "the path's end": "Si60 4.48 10.63 12.26; Si69 2.19 9.33 12.93; N70 3.26 10.54 13.50; Si71 2.57 13.08 16.05; F95 2.90 11.60 16.46; F96 1.37 13.06 15.05; F98 2.16 13.88 17.32; F100 3.85 13.73 15.42; H101 5.92 12.36 14.93; F102 5.74 11.48 15.20; H103 3.54 10.54 14.47"}, "notes_on_the_results": {"doubts": ["The path's start lies 0.90 eV above the adsorbed complex. No path up to it was converged, so a higher saddle may lie there."]}, "run_times": ["search for the lowest product with the learned potential PET-MAD and D3(BJ), 4 runs (97 to 103 atoms): 207 to 396 s each on 16 vCPUs (AMD EPYC, Intel Xeon).", "r²SCAN+rVV10 relaxation in VASP, with the learned potential PET-MAD choosing the steps, 2 runs (95 to 97 atoms): 328 to 342 s each on 16 vCPUs (AMD EPYC).", "r²SCAN+rVV10 single point in VASP, after a rough start in RPBE, 23 runs (95 to 103 atoms): 145 to 576 s each on 32 vCPUs (AMD EPYC, Intel Xeon).", "r²SCAN+rVV10 relaxation of a molecule in VASP, with the learned potential PET-MAD choosing the steps, 4 runs (2 to 5 atoms): 65 to 136 s each on 8 vCPUs (AMD EPYC).", "r²SCAN+rVV10 single point of a molecule in VASP, after a rough start in RPBE, 4 runs (2 to 5 atoms): 82 to 131 s each on 8 vCPUs (AMD EPYC).", "r²SCAN+rVV10 relaxation in VASP, with the learned potential PET-MAD choosing the steps, 16 runs (96 to 103 atoms): 210 to 478 s each on 32 vCPUs (AMD EPYC, Intel Xeon).", "relaxations with the learned potential PET-MAD and D3(BJ) (99 atoms): 523 s on 8 vCPUs (AMD EPYC).", "search for the step's paths with the learned potential PET-MAD and D3(BJ) (103 atoms): 19,577 s on 16 vCPUs (AMD EPYC).", "starts for a second search with the learned potential PET-MAD and D3(BJ) (103 atoms): 629 s on 8 vCPUs (AMD EPYC).", "searches for saddles and their ends with a learned potential, and not DFT (103 atoms): 138 s on one shared H100.", "single points on a second search's paths with the learned potential PET-MAD and D3(BJ) (103 atoms): 218 s on 4 vCPUs (AMD EPYC).", "r²SCAN+rVV10 search for saddles and their ends in VASP, with the learned potential PET-MAD choosing the steps (103 atoms): 7,528 s on 32 vCPUs (Intel Xeon).", "first guesses at the step's saddles with the learned potential PET-MAD and D3(BJ) (101 atoms): 442 s on 16 vCPUs (AMD EPYC).", "relaxations with a learned potential, and not DFT (96 atoms): 17 s on one shared H100.", "checks of the proposed structures with the learned potential PET-MAD and D3(BJ) (101 atoms): 64 s on 8 vCPUs (AMD EPYC).", "rev-vdW-DF2 single point of a molecule in VASP, after a rough start in RPBE, 3 runs (2 to 5 atoms): 28 to 50 s each on 8 vCPUs (AMD EPYC).", "RPBE single point of a molecule in VASP, after a rough start in RPBE, 3 runs (2 to 5 atoms): 20 to 24 s each on 8 vCPUs (AMD EPYC).", "HSE06-D3(BJ) single point of a molecule in VASP, after a rough start in RPBE, 3 runs (2 to 5 atoms): 30 s each on 8 vCPUs (AMD EPYC).", "rev-vdW-DF2 single point in VASP, after a rough start in RPBE, 7 runs (96 to 103 atoms): 141 to 251 s each on 16 vCPUs (AMD EPYC, Intel Xeon).", "RPBE single point in VASP, after a rough start in RPBE, 7 runs (96 to 103 atoms): 104 to 288 s each on 16 vCPUs (AMD EPYC, Intel Xeon).", "HSE06-D3(BJ) single point in VASP, after a rough start in RPBE, 7 runs (96 to 103 atoms): 169 to 332 s each on 32 vCPUs (AMD EPYC, Intel Xeon).", "r²SCAN+rVV10 force constants by finite differences in VASP, 7 runs (96 to 103 atoms): 1,494 to 15,281 s each on 32 vCPUs (AMD EPYC, Intel Xeon).", "r²SCAN+rVV10 force constants by finite differences in VASP, 3 runs (2 to 5 atoms): 263 to 784 s each on 8 vCPUs (AMD EPYC).", "search for adsorbed complexes with the learned potential PET-MAD and D3(BJ), 2 runs (103 atoms): 687 to 830 s each on 16 vCPUs (AMD EPYC)."]}